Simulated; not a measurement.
{"formula": "BaTi(BO3)2", "space_group": "R-3", "property": "point defect", "of": {"defect": "O vacancy"}, "method": {"name": "r²SCAN supercell at one k-point, searched from several starting structures in PBEsol, corrected for its size, and set against HSE06's band edges", "program": "VASP 6.6.1, with our DFT code for the band edges and the permittivity, and pydefect 0.10.1 for the correction", "known_error": "Seven anion vacancies' levels were 0.6 eV from measured ones on average; formation energies were 0.5 eV off for Schottky and Frenkel pairs, nearly all in halides, and a like calculation of neutral oxygen vacancies was 0.8 eV off."}, "notes": ["Charges from +2 to −2 were calculated, in a supercell of 80 atoms whose images lie 10.1 Å apart. There, at one mean-value k-point, away from Γ, VASP relaxed nine defect structures with PBEsol, and then, with r²SCAN, the best at each charge that the defect held. A relaxation stops, often at its first step in the second functional, once it is predicted to gain under 4 meV more in the first or 8 meV in the second, and that gain is counted. One that runs out of steps may have up to 50 meV left. The size correction (after Kumagai and Oba) uses a static permittivity of 15.0 to 17.6 by axis.", "Only the nearest neighbours are listed, so longer bonds may be left out. In such a compound of Ti, HSE06's gap may be too wide as well as too narrow, and the levels' depths err with it. The edges' error also passes into the formation energies of charged states, and of those with a shallow or localised carrier.", "The remaining notes are on the crystal's structure and ground state.", "The gap in r²SCAN is typically 20 to 30% too narrow, by our tests."], "caution": "Some of these results are doubtful; see the notes after them.", "values": {"host_band_gap_eV": 4.24, "stable_charges": [2, 1, 0], "further_charges_may_be_stable": true, "transition_levels": [{"charges": "+2/+1", "above_valence_band_eV": 3.04, "below_conduction_band_eV": 1.19, "kind": "electron localised at the defect"}, {"charges": "+1/0", "above_valence_band_eV": null, "below_conduction_band_eV": null}], "formation_energy_with_fermi_level_at_valence_band_top_eV": {"+2": -5.46, "+1": -2.41, "0": null}, "formation_energy_with_fermi_level_in_mid_gap_eV": -1.22, "growth_for_these_energies": {"favours_the_defect": "most", "chemical_potentials_from_elements_at_0_K_eV": {"O": -4.07}, "in_equilibrium_with": ["solid BaTiO₃ from the Materials Project", "solid TiB₂ from the Materials Project", "solid BaB₂O₄ from the Materials Project"]}, "opposite_growth": {"chemical_potentials_from_elements_at_0_K_eV": {"O": -1.1}, "in_equilibrium_with": ["O₂ gas at 1000 K and 1 bar"], "adds_to_formation_energy_eV": 2.97}, "unpaired_electrons": {"+2": 0, "+1": 1}, "capture_of_a_carrier": {"charge_before": 1, "captures": "hole", "zero_phonon_line_eV": 3.05, "relaxation_energy_eV": 1.12, "mean_phonon_energy_meV": 97, "huang_rhys_factor": null, "classical_barrier_to_nonradiative_capture_eV": 0.82, "emission_peak_if_radiative_eV": 1.92, "emission_width_at_300_K_eV": 0.79}}, "structure": {"cell": {"a": 5.039, "c": 16.418}, "sites": [["Ba", "3a", 0, 0, 0], ["Ti", "3b", 0, 0, 0.5], ["B", "6c", 0, 0, 0.2339], ["O", "18f", 0.0239, 0.4671, 0.9035]], "relaxed_in": "r²SCAN", "starting_structure": "a measured one from the Crystallography Open Database"}, "ground_state": {"method": "r²SCAN", "program": "our DFT code", "energy_above_hull_meV_per_atom": 0, "magnetic_order": "none"}, "notes_on_the_results": {"notes": ["The perfect crystal gains by a distortion that a defect or a carrier set off in another calculation, so it is probably unstable at 0 K, and these numbers are for the undistorted form.", "Aligned by the mean electrostatic potential, HSE06's valence-band top lies 0.79 eV below r²SCAN's, and its conduction-band bottom 0.56 eV above r²SCAN's, whose gap is 2.89 eV with the supercell's settings. Unless it is said below, a deep level stays put while those edges move, so its depth changes by that edge's shift.", "At the level (+2/+1) the electron is localised on a single Ti (one with 5 O neighbours). Its energy is taken from the orbital that it fills, in the distorted cell with that orbital empty, since r²SCAN would spread it out, and moves with the conduction-band bottom from r²SCAN to HSE06. The level (+1/0) isn't given: a further electron may well be held like the one before it, but this method can't show how deeply. It isn't known whether the defect can turn negative.", "At a charge of +2, one B atom nearby moves 1.1 Å away from the site, and then has 3 O at 1.33 to 1.45 Å. At a charge of +1 the defect has the localised electron. 87% of its orbital is on one Ti. The Ti's 5 bonds to O, of 1.82 to 1.94 Å, lengthen by between 0.01 and 0.12 Å.", "At a charge of 0 it or the atoms near it can rearrange, but the best such structure that was found misses being stable by 0.29 eV where it comes nearest: its nearest B (at first 1.37 Å away) moves about 0.25 Å inwards.", "At a charge of +1 the defect can capture a hole from the valence-band top, which frees 3.05 eV. The atoms then move, by 3.5 amu^½ Å in mass-weighted distance, and give 1.12 eV to phonons, so the emission peaks at 1.92 eV. Of that relaxation, 0.39 eV is the correction for the cell's size, mostly for the ions' polarisation beyond it. The motion and its forces are only those within the cell. By the forces that set off that motion, the phonons' mean energy is 97 meV, and so the Huang–Rhys factor is 12. That makes the band 0.78 eV wide at half its height in the cold, and 0.79 eV at 300 K. The two states' parabolas cross 0.82 eV up, which is the classical barrier to capture without light. Any error in HSE06's gap passes into these energies. Stiff modes rule the phonons' mean energy, and far softer ones the atoms' motion, so that Huang–Rhys factor can't be trusted. The hole is taken from its band's edge, though by this method it first traps itself in this crystal, by 0.59 eV, which would lower the zero-phonon line by as much. In our tests in GaN, this method's emission peaks were 0.15 to 0.9 eV too low.", "These further numbers aren't settled. By r²SCAN's own states, at +2, +1, 0 and −1, without the trapped one, the metastable (+1/0) lies 0.89 eV below the conduction-band bottom, and (+2/0) lies 0.51 eV below the conduction-band bottom. A carrier in a wide orbital is counted from its band edge there, and moves with it from r²SCAN to HSE06. The energy of so spread an electron depends on the cell. At its one k-point, the perfect crystal's lowest empty level lies 0.07 eV above the conduction-band bottom.", "By this method an electron also traps itself in the perfect crystal, by 0.65 eV, so no more than the rest of its depth binds it to the defect.", "These numbers aren't settled, and are only for information. With the Fermi level at the valence-band top, the formation energy came out at 1.71 eV or less at a charge of 0. A bound isn't a run's energy, but that of the next charge with a weakly bound carrier added.", "O₂ is taken as no richer than at 1000 K and 1 bar, and all else is at 0 K. With the Fermi level less than 2.73 eV above the valence-band top its energy is below zero, so it would form until it had pushed the Fermi level back."]}, "run_times": {"this_property": ["Our DFT code, r²SCAN single point (10 atoms, 81 k-points): 4 s on 4 vCPUs (Intel Xeon 6975P-C).", "Our DFT code, HSE06 single point with band energies (10 atoms, 81 k-points, bands at 1 k-point): 4.9 min on 16 vCPUs (AMD EPYC).", "Our DFT code, r²SCAN single point with band energies (10 atoms, 196 k-points, bands at 4 k-points): 7 s on 4 vCPUs (AMD EPYC).", "Our DFT code, r²SCAN DFPT Γ-point phonons, permittivity and Born charges with their ground state (10 atoms, 162 k-points, further k-points of its own for the field's response): 4 s on one H100 GPU.", "pydefect, finite-size charge corrections, 13 runs: 2 to 4 s each on 4 vCPUs, summing to 37 s.", "Its runs, timed or not, include those on the perfect crystal, and any on an element, but not those behind its hull of competing phases."]}}